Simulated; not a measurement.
{"material": "amorphous Sc₀.₇Nb₀.₃O₁.₈ on Si", "family": "amorphous insulators on silicon, germanium and other cubic channels", "design": {"channel": "Si", "host": "Sc", "guest": "Nb", "share": 0.3, "nitrogen": 0}, "what": "one periodic stack of amorphous Sc₀.₇Nb₀.₃O₁.₈ and Si(001), with two interfaces", "formula": "Nb12Sc28O88Si88", "method": "A stack is periodic, with two abrupt interfaces on Si(001), and has no native oxide, interlayer, hydrogen or fixed charge. The insulator has just enough extra anions to take the electrons of the faces' cut bonds. The insulator was melted and quenched between the faces by the learned potential PET-MAD, with every mass set to 25 u, under restraints that keep the channel whole, its back bonds free of anions, the anions apart and the film unpolarised. Then r²SCAN relaxed it for up to about eight steps at one k-point, with the channel's inner planes held, and lined up the two sides by the potentials at their atoms. The insulator's edges are medians over 6 cells of the glass alone, which PET-MAD quenched and r²SCAN relaxed. They are from PBE0 with 1/ε∞ of exact exchange, in one snapshot of PET-MAD's zero-point and 300 K vibrations. The channel's edges are HSE06's at r²SCAN's lattice, with the valence edge raised as spin–orbit coupling raises r²SCAN's. The code is our DFT code, but for the channel's lattice and spin–orbit shift and the glass's ε∞, which are VASP's.", "check_against_measurements": {"summary": "This method failed its check, against internal photoemission from one group on 12 channels and photoemission from seven groups on silicon. Between channels, a change in the insulator's conduction edge over the channel's valence edge was 0.68 eV off (root mean square), where 0.5 was allowed and predicting no change gives 0.70. A change of insulator was 0.69 eV off for electrons, against 0.64, and 0.87 for holes, against 0.92. Without silica, both were about twice as far off as predicting no change. Against internal photoemission, the conduction edges of insulators other than silica lay 0.5 eV too low on silicon, on average, and 0.5 eV too high on germanium. Barriers for holes were 0.7 eV too high on average, and Al₂O₃'s and HfO₂'s on silicon 0.9 to 2.3 eV too high. Nine of the alloy channels weren't compared, SiGe among them. The channel's gap, which the barrier for electrons subtracts, is unchecked, as are the density, the permittivity and the bonds.", "properties": {}}, "caveats": ["The potential feels no long-range field, and it sets where the ions near the interface end up, and so the interface's dipole. Melting eight pairs again in r²SCAN moved their mean barriers by up to 0.7 eV, and the standard errors leave that out.", "A stack has a gap if r²SCAN gives it over 0.3 eV at its one k-point. The others are averaged in, and the mean is unsound if they are the majority.", "By our own rule, a cell is partly crystallised if its cations' strongest Bragg peak is over half a perfect crystal's. Glassy ones have 0.15 to 0.4 of it, and some lie between.", "The hybrid's gaps of these glasses can miss those of real films by about 2 eV either way. Silica's is 9.9 eV against a measured 8.9 (Afanas'ev and Stesmans, 2000)."], "against_photoemission": "This very pair wasn't compared. In the check's Sc₂O₃ on Si, the insulator's conduction edge over the channel's valence edge is 0.33 eV below one group's measured value, and the barrier for holes is 0.51 eV above what follows from that group's gap of the insulator. This design may miss by another amount.", "this_stack": {"electron_barrier_ev": 0.54, "hole_barrier_ev": 3.791, "r2scan_gap_at_one_k_point_ev": 0.79}, "mean_of_all_stacks": {"electron_barrier_ev": 0.519, "hole_barrier_ev": 3.813, "percent_with_a_gap": 80.0}, "partly_crystallised": false, "strongest_bragg_peak_of_the_cations": 0.288, "mean_atom_of_the_channel_faces": {"bonds_to_insulator_anions": 2.0, "bonds_to_insulator_cations": 0.0, "bonds_along_the_face": 0.0, "share_with_under_four_bonds": 0.0}, "largest_force_left_ev_angstrom": 0.104, "quench_ps": 14.1, "structure_from_learned_potential": {"lattice_angstrom": [[10.88, 0.0, 0.0], [0.0, 10.88, 0.0], [0.0, 0.0, 31.152]], "sites_fractional": [["Si", 0.0141, 0.045, 0.4413], ["Si", 0.2328, 0.2417, 0.4344], ["Si", 0.0275, 0.5188, 0.4355], ["Si", 0.2298, 0.7337, 0.4378], ["Si", 0.5188, 0.0196, 0.4397], ["Si", 0.7299, 0.2308, 0.4361], ["Si", 0.5203, 0.5219, 0.4383], ["Si", 0.7404, 0.7157, 0.4383], ["Si", 0.1249, 0.3757, 0.3901], ["Si", 0.3736, 0.1218, 0.3947], ["Si", 0.1186, 0.8843, 0.3987], ["Si", 0.3776, 0.6297, 0.3947], ["Si", 0.6233, 0.3772, 0.3945], ["Si", 0.8755, 0.1321, 0.3919], ["Si", 0.6292, 0.8712, 0.398], ["Si", 0.8789, 0.619, 0.3924], ["Si", 0.9994, 0.2526, 0.3477], ["Si", 0.248, 0.9981, 0.3511], ["Si", 0.9999, 0.755, 0.3512], ["Si", 0.2547, 0.5022, 0.3495], ["Si", 0.4975, 0.2502, 0.3506], ["Si", 0.7514, 0.9965, 0.351], ["Si", 0.5031, 0.7534, 0.3508], ["Si", 0.75, 0.4976, 0.3495], ["Si", 0.125, 0.125, 0.3056], ["Si", 0.375, 0.375, 0.3056], ["Si", 0.125, 0.625, 0.3056], ["Si", 0.375, 0.875, 0.3056], ["Si", 0.625, 0.125, 0.3056], ["Si", 0.875, 0.375, 0.3056], ["Si", 0.625, 0.625, 0.3056], ["Si", 0.875, 0.875, 0.3056], ["Si", 0.0, 0.0, 0.2619], ["Si", 0.25, 0.25, 0.2619], ["Si", 0.0, 0.5, 0.2619], ["Si", 0.25, 0.75, 0.2619], ["Si", 0.5, 0.0, 0.2619], ["Si", 0.75, 0.25, 0.2619], ["Si", 0.5, 0.5, 0.2619], ["Si", 0.75, 0.75, 0.2619], ["Si", 0.125, 0.375, 0.2183], ["Si", 0.375, 0.125, 0.2183], ["Si", 0.125, 0.875, 0.2183], ["Si", 0.375, 0.625, 0.2183], ["Si", 0.625, 0.375, 0.2183], ["Si", 0.875, 0.125, 0.2183], ["Si", 0.625, 0.875, 0.2183], ["Si", 0.875, 0.625, 0.2183], ["Si", 0.0, 0.25, 0.1746], ["Si", 0.25, 0.0, 0.1746], ["Si", 0.0, 0.75, 0.1746], ["Si", 0.25, 0.5, 0.1746], ["Si", 0.5, 0.25, 0.1746], ["Si", 0.75, 0.0, 0.1746], ["Si", 0.5, 0.75, 0.1746], ["Si", 0.75, 0.5, 0.1746], ["Si", 0.125, 0.125, 0.131], ["Si", 0.375, 0.375, 0.131], ["Si", 0.125, 0.625, 0.131], ["Si", 0.375, 0.875, 0.131], ["Si", 0.625, 0.125, 0.131], ["Si", 0.875, 0.375, 0.131], ["Si", 0.625, 0.625, 0.131], ["Si", 0.875, 0.875, 0.131], ["Si", 0.9987, 0.0047, 0.0859], ["Si", 0.2428, 0.2556, 0.0878], ["Si", 0.9973, 0.5054, 0.087], ["Si", 0.2494, 0.7471, 0.0868], ["Si", 0.5012, 0.0015, 0.0883], ["Si", 0.7489, 0.2494, 0.0836], ["Si", 0.5047, 0.498, 0.0848], ["Si", 0.747, 0.7494, 0.0861], ["Si", 0.1234, 0.3864, 0.0427], ["Si", 0.3733, 0.1292, 0.048], ["Si", 0.1191, 0.8702, 0.0441], ["Si", 0.3787, 0.6261, 0.0422], ["Si", 0.6226, 0.3709, 0.0364], ["Si", 0.8845, 0.1342, 0.0381], ["Si", 0.623, 0.8791, 0.0428], ["Si", 0.8717, 0.6246, 0.0413], ["Si", 0.9962, 0.2845, 0.9922], ["Si", 0.2678, 0.9827, 0.0076], ["Si", 0.9717, 0.7753, 0.9978], ["Si", 0.2656, 0.4924, 0.9978], ["Si", 0.4596, 0.2643, 0.9964], ["Si", 0.7674, 0.9873, 0.0001], ["Si", 0.4778, 0.7744, 0.9985], ["Si", 0.7745, 0.4781, 0.9949], ["Nb", 0.4835, 0.5756, 0.8132], ["Nb", 0.1683, 0.8186, 0.8298], ["O", 0.5369, 0.1141, 0.8005], ["O", 0.1808, 0.5828, 0.658], ["O", 0.4308, 0.1364, 0.72], ["O", 0.9633, 0.5273, 0.5835], ["O", 0.3505, 0.678, 0.8205], ["O", 0.9712, 0.2444, 0.5467], ["O", 0.3712, 0.8818, 0.9857], ["O", 0.2064, 0.241, 0.7077], ["Sc", 0.1389, 0.2706, 0.7721], ["Sc", 0.3744, 0.0738, 0.8303], ["O", 0.1118, 0.0108, 0.7052], ["Sc", 0.3345, 0.9364, 0.9176], ["O", 0.7626, 0.0506, 0.8582], ["O", 0.8666, 0.9502, 0.6573], ["Sc", 0.1149, 0.639, 0.912], ["O", 0.2223, 0.5595, 0.9547], ["O", 0.0886, 0.6653, 0.8412], ["O", 0.1443, 0.4519, 0.7398], ["O", 0.3342, 0.1225, 0.6433], ["Nb", 0.7246, 0.0383, 0.6348], ["O", 0.3079, 0.9171, 0.8055], ["O", 0.1037, 0.8276, 0.6417], ["O", 0.7453, 0.9472, 0.5327], ["O", 0.2883, 0.3295, 0.4704], ["O", 0.9185, 0.6407, 0.6574], ["Sc", 0.4552, 0.2801, 0.6681], ["O", 0.8624, 0.1781, 0.6768], ["O", 0.2008, 0.401, 0.5616], ["O", 0.2769, 0.7802, 0.4858], ["Sc", 0.3547, 0.3808, 0.5264], ["O", 0.6188, 0.1873, 0.6467], ["O", 0.081, 0.4029, 0.817], ["O", 0.0971, 0.1214, 0.6055], ["O", 0.019, 0.7312, 0.9519], ["O", 0.5076, 0.6349, 0.7565], ["Nb", 0.2824, 0.0754, 0.6966], ["O", 0.0771, 0.2598, 0.949], ["O", 0.4641, 0.67, 0.6605], ["O", 0.7833, 0.2533, 0.4831], ["Sc", 0.0022, 0.9488, 0.6102], ["O", 0.5691, 0.4138, 0.6408], ["O", 0.2266, 0.0396, 0.9616], ["O", 0.632, 0.6183, 0.4552], ["O", 0.4766, 0.3941, 0.718], ["Sc", 0.5502, 0.8416, 0.6808], ["O", 0.1315, 0.1395, 0.4566], ["O", 0.9545, 0.0338, 0.4894], ["Sc", 0.8158, 0.1275, 0.5268], ["O", 0.7497, 0.496, 0.689], ["O", 0.2308, 0.3351, 0.8874], ["O", 0.4384, 0.286, 0.5809], ["Sc", 0.1032, 0.1108, 0.5296], ["O", 0.5982, 0.6076, 0.8551], ["O", 0.645, 0.1407, 0.5639], ["O", 0.1292, 0.6261, 0.4474], ["O", 0.6591, 0.996, 0.6932], ["Sc", 0.5674, 0.5499, 0.696], ["Nb", 0.6322, 0.0482, 0.7535], ["Nb", 0.6099, 0.3024, 0.5872], ["O", 0.4995, 0.9656, 0.8832], ["O", 0.5969, 0.7723, 0.5328], ["Nb", 0.1677, 0.4188, 0.681], ["O", 0.9991, 0.1506, 0.768], ["O", 0.4713, 0.4856, 0.4858], ["O", 0.8573, 0.0781, 0.5927], ["Sc", 0.5739, 0.5838, 0.5333], ["O", 0.1259, 0.9296, 0.5498], ["O", 0.7887, 0.3388, 0.6154], ["Sc", 0.9466, 0.2308, 0.617], ["O", 0.7941, 0.0146, 0.7692], ["O", 0.8789, 0.3754, 0.9818], ["O", 0.4518, 0.1901, 0.9517], ["O", 0.1778, 0.7411, 0.7641], ["O", 0.9849, 0.4631, 0.4804], ["O", 0.9457, 0.8225, 0.7222], ["O", 0.263, 0.1751, 0.5385], ["Sc", 0.8083, 0.5244, 0.6187], ["Nb", 0.0659, 0.3486, 0.8768], ["O", 0.6156, 0.9158, 0.6175], ["O", 0.8674, 0.8804, 0.9881], ["Sc", 0.2509, 0.2352, 0.5965], ["Nb", 0.669, 0.9727, 0.8976], ["Sc", 0.9226, 0.0747, 0.8224], ["O", 0.911, 0.5919, 0.7563], ["O", 0.4826, 0.9845, 0.488], ["Sc", 0.056, 0.6677, 0.6126], ["O", 0.2214, 0.6844, 0.5786], ["O", 0.7287, 0.817, 0.8976], ["Nb", 0.2565, 0.822, 0.5449], ["O", 0.0066, 0.4917, 0.8999], ["O", 0.6531, 0.2196, 0.7368], ["Sc", 0.1338, 0.8279, 0.7045], ["O", 0.7036, 0.0313, 0.9546], ["O", 0.2879, 0.0847, 0.885], ["O", 0.6486, 0.4116, 0.5459], ["O", 0.9255, 0.797, 0.577], ["Sc", 0.03, 0.4187, 0.5385], ["O", 0.4601, 0.4095, 0.8119], ["O", 0.8178, 0.74, 0.4837], ["O", 0.2235, 0.8121, 0.8885], ["Sc", 0.3491, 0.5751, 0.6199], ["Sc", 0.6478, 0.6601, 0.9142], ["Sc", 0.925, 0.0404, 0.7178], ["Sc", 0.4702, 0.2742, 0.7683], ["Sc", 0.5544, 0.9528, 0.5449], ["O", 0.6831, 0.7261, 0.7007], ["Sc", 0.0727, 0.5707, 0.7855], ["O", 0.7219, 0.542, 0.9524], ["O", 0.3486, 0.3682, 0.9846], ["O", 0.3865, 0.8959, 0.5688], ["Sc", 0.3785, 0.7941, 0.7633], ["O", 0.7294, 0.6324, 0.5739], ["O", 0.0445, 0.93, 0.8273], ["Nb", 0.7813, 0.78, 0.5414], ["O", 0.5319, 0.8946, 0.7491], ["O", 0.9811, 0.2044, 0.8611], ["O", 0.2999, 0.2049, 0.7927], ["O", 0.3232, 0.8948, 0.7046], ["Nb", 0.8506, 0.683, 0.7105], ["O", 0.0354, 0.364, 0.6524], ["O", 0.6257, 0.1243, 0.4423], ["O", 0.4262, 0.5439, 0.565], ["Sc", 0.2672, 0.2117, 0.9329], ["O", 0.3096, 0.3854, 0.6449], ["O", 0.5202, 0.7341, 0.951], ["Sc", 0.7314, 0.3082, 0.6835]]}, "structure_after_r2scan": {"lattice_angstrom": [[10.88, 0.0, 0.0], [0.0, 10.88, 0.0], [0.0, 0.0, 31.152]], "sites_fractional": [["Si", 0.0167, 0.0415, 0.4401], ["Si", 0.232, 0.2419, 0.4339], ["Si", 0.027, 0.5182, 0.4349], ["Si", 0.2299, 0.7307, 0.4369], ["Si", 0.5225, 0.0179, 0.4388], ["Si", 0.7326, 0.2289, 0.4359], ["Si", 0.5215, 0.5186, 0.4375], ["Si", 0.7397, 0.7137, 0.4369], ["Si", 0.1239, 0.3751, 0.39], ["Si", 0.3759, 0.1223, 0.3955], ["Si", 0.1206, 0.8827, 0.3984], ["Si", 0.3778, 0.6275, 0.3948], ["Si", 0.6257, 0.3754, 0.3946], ["Si", 0.8768, 0.1305, 0.3918], ["Si", 0.6301, 0.8701, 0.3975], ["Si", 0.8793, 0.6181, 0.3919], ["Si", 0.9993, 0.2521, 0.3474], ["Si", 0.2492, 0.9995, 0.351], ["Si", 0.0006, 0.7546, 0.3508], ["Si", 0.2541, 0.5013, 0.3492], ["Si", 0.4985, 0.2498, 0.3505], ["Si", 0.7515, 0.9963, 0.3506], ["Si", 0.5028, 0.7521, 0.3505], ["Si", 0.7499, 0.4971, 0.349], ["Si", 0.125, 0.125, 0.3056], ["Si", 0.375, 0.375, 0.3056], ["Si", 0.125, 0.625, 0.3056], ["Si", 0.375, 0.875, 0.3056], ["Si", 0.625, 0.125, 0.3056], ["Si", 0.875, 0.375, 0.3056], ["Si", 0.625, 0.625, 0.3056], ["Si", 0.875, 0.875, 0.3056], ["Si", 0.0, 0.0, 0.2619], ["Si", 0.25, 0.25, 0.2619], ["Si", 0.0, 0.5, 0.2619], ["Si", 0.25, 0.75, 0.2619], ["Si", 0.5, 0.0, 0.2619], ["Si", 0.75, 0.25, 0.2619], ["Si", 0.5, 0.5, 0.2619], ["Si", 0.75, 0.75, 0.2619], ["Si", 0.125, 0.375, 0.2183], ["Si", 0.375, 0.125, 0.2183], ["Si", 0.125, 0.875, 0.2183], ["Si", 0.375, 0.625, 0.2183], ["Si", 0.625, 0.375, 0.2183], ["Si", 0.875, 0.125, 0.2183], ["Si", 0.625, 0.875, 0.2183], ["Si", 0.875, 0.625, 0.2183], ["Si", 0.0, 0.25, 0.1746], ["Si", 0.25, 0.0, 0.1746], ["Si", 0.0, 0.75, 0.1746], ["Si", 0.25, 0.5, 0.1746], ["Si", 0.5, 0.25, 0.1746], ["Si", 0.75, 0.0, 0.1746], ["Si", 0.5, 0.75, 0.1746], ["Si", 0.75, 0.5, 0.1746], ["Si", 0.125, 0.125, 0.131], ["Si", 0.375, 0.375, 0.131], ["Si", 0.125, 0.625, 0.131], ["Si", 0.375, 0.875, 0.131], ["Si", 0.625, 0.125, 0.131], ["Si", 0.875, 0.375, 0.131], ["Si", 0.625, 0.625, 0.131], ["Si", 0.875, 0.875, 0.131], ["Si", 0.9984, 0.0041, 0.0862], ["Si", 0.243, 0.2553, 0.088], ["Si", 0.9977, 0.5041, 0.0872], ["Si", 0.2496, 0.7466, 0.0871], ["Si", 0.5015, 0.0008, 0.0886], ["Si", 0.7496, 0.2485, 0.0839], ["Si", 0.5046, 0.4972, 0.0853], ["Si", 0.7476, 0.7488, 0.0865], ["Si", 0.1229, 0.3843, 0.0427], ["Si", 0.3726, 0.1281, 0.0486], ["Si", 0.1179, 0.8687, 0.0447], ["Si", 0.3783, 0.6244, 0.0426], ["Si", 0.6217, 0.3689, 0.037], ["Si", 0.8843, 0.1327, 0.0379], ["Si", 0.6235, 0.8781, 0.0433], ["Si", 0.8711, 0.623, 0.042], ["Si", 0.9944, 0.2839, 0.9927], ["Si", 0.2659, 0.982, 0.009], ["Si", 0.9713, 0.7719, 0.9991], ["Si", 0.2659, 0.4892, 0.9988], ["Si", 0.4596, 0.2609, 0.9974], ["Si", 0.7685, 0.9836, 0.0009], ["Si", 0.4776, 0.7738, 0.0001], ["Si", 0.7731, 0.4769, 0.9967], ["Nb", 0.4802, 0.5706, 0.8146], ["Nb", 0.1693, 0.8115, 0.831], ["O", 0.5373, 0.1092, 0.8003], ["O", 0.1827, 0.5724, 0.6579], ["O", 0.4276, 0.1255, 0.7213], ["O", 0.9686, 0.5164, 0.5828], ["O", 0.345, 0.6714, 0.8212], ["O", 0.9781, 0.2384, 0.5462], ["O", 0.3701, 0.8811, 0.9877], ["O", 0.2081, 0.2319, 0.709], ["Sc", 0.1362, 0.2634, 0.7738], ["Sc", 0.3764, 0.0658, 0.832], ["O", 0.1082, 0.0039, 0.7044], ["Sc", 0.3363, 0.9319, 0.9197], ["O", 0.762, 0.0435, 0.8585], ["O", 0.8695, 0.9408, 0.6559], ["Sc", 0.1151, 0.6344, 0.9133], ["O", 0.2248, 0.5547, 0.9548], ["O", 0.0883, 0.66, 0.8417], ["O", 0.1492, 0.4442, 0.7408], ["O", 0.3368, 0.1161, 0.6441], ["Nb", 0.7297, 0.0285, 0.6334], ["O", 0.3098, 0.9097, 0.8062], ["O", 0.1037, 0.8185, 0.6419], ["O", 0.7508, 0.9411, 0.5329], ["O", 0.2766, 0.3323, 0.4714], ["O", 0.9193, 0.6319, 0.6566], ["Sc", 0.4591, 0.2689, 0.6707], ["O", 0.8649, 0.1684, 0.6758], ["O", 0.2067, 0.3973, 0.5633], ["O", 0.2803, 0.7757, 0.4849], ["Sc", 0.3566, 0.3742, 0.5257], ["O", 0.6238, 0.1767, 0.645], ["O", 0.0809, 0.3958, 0.8183], ["O", 0.1026, 0.1151, 0.6046], ["O", 0.0203, 0.7262, 0.9533], ["O", 0.5055, 0.6298, 0.7579], ["Nb", 0.2793, 0.067, 0.6966], ["O", 0.0728, 0.2592, 0.9482], ["O", 0.4652, 0.6585, 0.6609], ["O", 0.7882, 0.2513, 0.4831], ["Sc", 0.0072, 0.9408, 0.609], ["O", 0.574, 0.399, 0.6441], ["O", 0.2256, 0.0369, 0.9623], ["O", 0.632, 0.6166, 0.4549], ["O", 0.4623, 0.3894, 0.7194], ["Sc", 0.5564, 0.8315, 0.6803], ["O", 0.1333, 0.1372, 0.4559], ["O", 0.959, 0.0288, 0.489], ["Sc", 0.8219, 0.1227, 0.5253], ["O", 0.7506, 0.4892, 0.6903], ["O", 0.2313, 0.328, 0.8875], ["O", 0.4427, 0.2817, 0.5802], ["Sc", 0.11, 0.1049, 0.5282], ["O", 0.5928, 0.6059, 0.8564], ["O", 0.6497, 0.1345, 0.5631], ["O", 0.1283, 0.6251, 0.4479], ["O", 0.6615, 0.9885, 0.692], ["Sc", 0.5651, 0.5397, 0.6973], ["Nb", 0.6261, 0.0445, 0.7518], ["Nb", 0.6131, 0.2927, 0.5877], ["O", 0.4999, 0.9609, 0.8841], ["O", 0.6033, 0.766, 0.5322], ["Nb", 0.1728, 0.4095, 0.682], ["O", 0.9976, 0.142, 0.7679], ["O", 0.4771, 0.4762, 0.4852], ["O", 0.8626, 0.0721, 0.5918], ["Sc", 0.5792, 0.577, 0.5318], ["O", 0.1332, 0.9244, 0.5496], ["O", 0.7931, 0.3319, 0.6158], ["Sc", 0.9523, 0.225, 0.6162], ["O", 0.7883, 0.0141, 0.7678], ["O", 0.8786, 0.3762, 0.9822], ["O", 0.4521, 0.1877, 0.9521], ["O", 0.1776, 0.7335, 0.7641], ["O", 0.9836, 0.4632, 0.4803], ["O", 0.9424, 0.8123, 0.7218], ["O", 0.2689, 0.1732, 0.5378], ["Sc", 0.8125, 0.5176, 0.6163], ["Nb", 0.0659, 0.3399, 0.8795], ["O", 0.6225, 0.905, 0.6165], ["O", 0.8674, 0.8766, 0.9882], ["Sc", 0.2568, 0.229, 0.5963], ["Nb", 0.6698, 0.9677, 0.8988], ["Sc", 0.9213, 0.0673, 0.8226], ["O", 0.9146, 0.5812, 0.7559], ["O", 0.4857, 0.9785, 0.487], ["Sc", 0.0597, 0.6586, 0.6123], ["O", 0.2241, 0.6775, 0.578], ["O", 0.7284, 0.8122, 0.899], ["Nb", 0.2619, 0.8145, 0.544], ["O", 0.0076, 0.4864, 0.8997], ["O", 0.6434, 0.2162, 0.7331], ["Sc", 0.1304, 0.8205, 0.705], ["O", 0.7047, 0.028, 0.9552], ["O", 0.2898, 0.0794, 0.8863], ["O", 0.6545, 0.4074, 0.5487], ["O", 0.9314, 0.7891, 0.5759], ["Sc", 0.0377, 0.4125, 0.5366], ["O", 0.4601, 0.4041, 0.813], ["O", 0.8208, 0.7373, 0.4818], ["O", 0.2241, 0.8088, 0.8893], ["Sc", 0.3497, 0.5649, 0.6188], ["Sc", 0.6436, 0.6572, 0.9159], ["Sc", 0.9232, 0.0329, 0.7176], ["Sc", 0.4628, 0.2691, 0.7697], ["Sc", 0.5588, 0.9448, 0.5431], ["O", 0.6836, 0.7166, 0.7014], ["Sc", 0.0754, 0.5612, 0.7866], ["O", 0.7183, 0.541, 0.9542], ["O", 0.3485, 0.3646, 0.9853], ["O", 0.3926, 0.8868, 0.568], ["Sc", 0.3753, 0.7871, 0.7631], ["O", 0.7355, 0.6271, 0.5723], ["O", 0.0453, 0.9227, 0.8271], ["Nb", 0.7874, 0.7741, 0.5398], ["O", 0.5294, 0.8894, 0.747], ["O", 0.983, 0.1973, 0.86], ["O", 0.2983, 0.1977, 0.7941], ["O", 0.3163, 0.8878, 0.7057], ["Nb", 0.8508, 0.6693, 0.7103], ["O", 0.0402, 0.3543, 0.6535], ["O", 0.6281, 0.1233, 0.4443], ["O", 0.4325, 0.5388, 0.5648], ["Sc", 0.2691, 0.2073, 0.9345], ["O", 0.3142, 0.3752, 0.6455], ["O", 0.5165, 0.7363, 0.9514], ["Sc", 0.7359, 0.3018, 0.6821]]}, "definitions": "The barrier for holes is the channel's valence edge less the insulator's, and that for electrons is the insulator's conduction edge less the channel's. By our own rule, the glass's valence edge passes over one filled level for every 20 anions, which in oxides usually puts it 0.2 to 0.7 eV under the highest, and with nitrogen can put it further. Its conduction edge passes over up to as many empty levels that are spread over fewer than ten atoms.", "run_times": ["r²SCAN and HSE06 on the channel's crystal in our DFT code (8 atoms): 26 s on 16 vCPUs (Intel Xeon).", "melt, quench and vibrations of the glass with PET-MAD, 6 runs (101 atoms): 1,791 to 2,035 s each on 4 vCPUs (AMD EPYC).", "r²SCAN relaxation of the glass in our DFT code, 6 runs (101 atoms): 154 to 974 s each on 16 vCPUs (AMD EPYC, Intel Xeon).", "levels of the glass in our DFT code, once with HSE06 and twice with dielectric-dependent PBE0, 6 runs (101 atoms): 238 to 1,320 s each on 16 vCPUs (AMD EPYC, Intel Xeon).", "melt and quench of the insulator on the channel with PET-MAD, 10 runs (216 atoms): 394 to 1,164 s each on 16 vCPUs (AMD EPYC, Intel Xeon).", "r²SCAN relaxation of the stack in our DFT code, 10 runs (216 atoms): 135 to 239 s each on 16 vCPUs (AMD EPYC, Intel Xeon)."]}